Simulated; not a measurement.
{"formula": "Mn2CrGe", "space_group": "F-43m", "property": "relaxed structure and formation energy", "method": {"name": "r²SCAN", "program": "dft", "known_error": "On magnetic metals in our tests, it missed measured formation enthalpies by 0.08 eV per atom and volumes by 2% on average. Its competing phases and elements may have used any of our builds. Put on one zero, their energies agreed within 0.13 meV per atom in nine of ten, but about one magnetic run in fifty ended in another state."}, "notes": ["A learned potential took the relaxation's first steps, and DFT finished it. No distortion of lower symmetry was looked for, except any that an order of spins or orbitals brings, so the crystal may be unstable against one.", "The hull is built from a list of measured and predicted phases of these elements, in the same method. Most of those were relaxed by a learned potential and then loosely by DFT, which in a few left the potential's cell as it was.", "In our tests the cohesive energies of 22 transition metals missed by 0.4 eV per atom on average, and a compound carries its elements' errors in proportion.", "The states at the Fermi level are averaged over about 0.1 eV.", "A label such as Mn1 counts that element's sites, in the structure's order.", "r²SCAN puts the magnetic metals Cr, Fe and Co too low in energy beside many of their compounds, so one that has been made can seem unstable, most of all where that element is among its competing phases. In our tests, the formation energies of CoSb, Co₂P, Zr₂Co, HfCo₂, FeGe, FeSi and Cr₃Si lay about 0.1 to 0.2 eV per atom above measured ones, but those of Pt's alloys with Cr or Fe (CrPt₃, FePt, FePt₃ and Fe₃Pt) lay about as far below.", "r²SCAN can give a metal moments that are too large, or that the real one lacks, and can choose the wrong order.", "r²SCAN's large moments on Mn made several metals' volumes over 5% too large in our tests."], "structure": {"cell": {"a": 6.16}, "sites": [["Mn", "4a", 0, 0, 0], ["Mn", "4c", 0.25, 0.25, 0.25], ["Cr", "4b", 0.5, 0.5, 0.5], ["Ge", "4d", 0.75, 0.75, 0.75]], "relaxed_in": "r²SCAN", "before_relaxation": {"source": "a calculated one from the Alexandria database", "space_group": "F-43m", "cell": {"a": 5.835}, "sites": [["Mn", "4a", 0, 0, 0], ["Mn", "4c", 0.25, 0.25, 0.25], ["Cr", "4b", 0.5, 0.5, 0.5], ["Ge", "4d", 0.75, 0.75, 0.75]]}}, "values": {"formation_energy_eV_per_atom": -0.051, "energy_above_hull_meV_per_atom": 85, "cohesive_energy_eV_per_atom": 3.51, "band_gap_eV": 0.0, "states_at_fermi_level_per_eV_per_atom": 0.45, "unenhanced_sommerfeld_coefficient_mJ_per_K2_per_mol_of_atoms": 1.07, "density_g_per_cm3": 6.66, "volume_Å3_per_atom": 14.61, "magnetic_order": "ferrimagnetic", "kind_of_order_is_decided_in_this_method": true, "net_moment_μB_per_formula_unit": 3.73, "dimensions_of_bonding": 3, "is_polar": false, "nearest_neighbours_Å": {"Cr–Ge": 2.67, "Mn–Mn": 2.67}, "neighbours": {"Mn1": "4 Mn at 2.67 Å, 4 Ge at 2.67 Å and 6 Cr at 3.08 Å", "Mn2": "4 Mn at 2.67 Å, 4 Cr at 2.67 Å and 6 Ge at 3.08 Å", "Cr": "4 Ge at 2.67 Å and 10 Mn (4 at 2.67 and 6 at 3.08 Å)", "Ge": "4 Cr at 2.67 Å and 10 Mn (4 at 2.67 and 6 at 3.08 Å)"}, "lowest_mixture_of_other_formulas": [{"formula": "Mn5Ge3", "space_group": "P6_3/mcm", "share_of_atoms": 0.4, "formation_energy_eV_per_atom": -0.193, "structure_is_from": "the Materials Project"}, {"formula": "Mn5Ge2", "space_group": "Ibam", "share_of_atoms": 0.35, "formation_energy_eV_per_atom": -0.169, "structure_is_from": "the Materials Project"}, {"formula": "Cr", "share_of_atoms": 0.25}], "energy_above_that_mixture_meV_per_atom": 85}, "notes_on_the_results": {"notes": ["The formation energy is relative to antiferromagnetic δ-Mn (lower in r²SCAN than its usual form), antiferromagnetic bcc Cr and diamond Ge.", "Another structure of this formula, one built by analogy with a form of Mn₂VGe, in space group Fm-3m, lies 17 meV per atom below the crystal. That structure has a formation energy of −0.068 eV per atom and 14.6 Å³ per atom, and is listed with 4 atoms in its primitive cell. On its own mesh of k-points, that structure's gap is zero in r²SCAN."]}, "run_times": {"relaxation_and_ground_state": ["The learned potential PET-OMat, first guess at the structure, which DFT may not use (4 atoms): 7 s on 4 vCPUs (AMD EPYC).", "r²SCAN single point (4 atoms, 6×6×6 k-mesh, spin-polarised): 31 s on 4 vCPUs (AMD EPYC).", "r²SCAN relaxation, 2 runs (4 atoms, 9×9×9 k-mesh, spin-polarised, 6 steps): 12 to 13 s each on 4 vCPUs (AMD EPYC).", "r²SCAN relaxation, 3 runs (spin-polarised): from 10 s (4 atoms, 15×15×15 k-mesh, 4 steps) to 16 s (8 atoms, 392 k-points, 7 steps) on 16 vCPUs (AMD EPYC), summing to 39 s.", "r²SCAN single point, 11 runs (spin-polarised, light settings): from 7 s (4 atoms, 9×9×9 k-mesh) to 23 s (8 atoms, 512 k-points) on 4 vCPUs (AMD EPYC), summing to 2.4 min.", "r²SCAN single point with band energies (4 atoms, 15×15×15 k-mesh, bands at 132 k-points, spin-polarised): 23 s on 4 vCPUs (AMD EPYC).", "Together these used 26 vCPU-minutes."]}}